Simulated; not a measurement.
{"film": "amorphous InGaZnO₄ of low density (5.24 g/cm³)", "defect": "one H in an oxygen vacancy", "method": "Plane-wave PAW DFT in VASP 6.6.1, with the potentials In_d, Ga_d_GW, Zn, O and H, at 450 eV, in a periodic amorphous cell of about 72 metal atoms, made self-consistent at the one k-point (¼, ¼, ¼). Each run begins with a rough one in PBEsol, which in a charged cell gives a BRMIX warning, as it starts from neutral atoms. Every run is a single point at a structure that r²SCAN relaxed in our DFT code, in a cell that a learned potential had quenched. A defect's structure is a minimum from a search about one site. It needn't be the lowest there, nor its charge the stable one. The cell has one defect for about 100 O, and a uniform background cancels any charge. Its O are matched to the perfect film's by the least movement, which also names any vacant site, and a distance from the defect is from the nearest of that site and its H. r²SCAN and LAK are meta-GGAs, and HSE06 is a screened hybrid. A hyperfine coupling, as ESR or ENDOR sees it, is between the cell's one unpaired electron and a nucleus, with the atoms at rest, scalar relativity and no spin–orbit coupling. It has an isotropic (Fermi contact) part and a dipolar one, and its principal values include both. The core's polarisation is included for O, and left out for the metals. The nuclear g-factors are 5.586 for ¹H, −0.758 for ¹⁷O, 1.231 for ¹¹⁵In, 1.344 for ⁶⁹Ga and 0.350 for ⁶⁷Zn, from PySCF's table. An atom's spin is that within its own sphere, so the atoms' spins add up to less than one, and H's small sphere holds only about 37% of a neutral H atom's. The spread is the share of the atoms over which the spin lies, by the participation ratio of their spins' sizes. The pattern's standard deviation is that in field of all the ESR lines together, resolved splittings included, from the couplings of all the cell's In, Ga and H, taken as those isotopes, over all directions, at a g of 2 and in a much greater field. It isn't one line's width, and where one nucleus gives most of it, ESR may see separate lines. In, Ga and Zn count as bonded to O within 2.65, 2.35 and 2.5 Å, and to H within 2.45, 2.2 and 2.25, and H to O within 1.3.", "film's_making": "The film is modelled by 8 cubic, periodic and stoichiometric cells of 168 atoms, with no surface and no hydrogen of their own. A learned potential cooled each from a melt, at 10 K/ps from 1,900 to 700 K, in a swollen box that it then released, which left it less dense, with wider voids. r²SCAN relaxed the cells to zero pressure, though a cube keeps a shear stress of about 1 GPa, and aged them: it put a vacancy (neutral, and +2) or a proton at each O, or a hydride beside each metal atom, relaxed, undid that and relaxed again, and kept any form that was over 0.04 eV lower with no O–O or metal–metal bond. A wider search can still find lower ones. A sputtered or ALD film isn't made so, and its structure may differ.", "known_errors": "Such a form is almost never the stable one, and many sites have none. Of about 2,100, 99% lay over the mean of the two neighbouring charges in HSE06, and a neutral H atom by 1.7 to 3.2 eV. In eight small radicals in r²SCAN, each element's largest principal values were on average within 3% of those of PySCF with all electrons. In another, whose spin lies in a p orbital of O, r²SCAN's isotropic part there was 50% too large, and HSE06's 4%. At a Zn with spin in its d shell, the core's term that is left out can exceed the isotropic coupling. In six defects' cells in r²SCAN, four k-points moved the largest isotropic coupling by at most 3%, though in three the gap closed, so a larger cell, which wasn't tried, might not hold the electron so. LAK's and HSE06's values are at r²SCAN's structure, and would differ at their own. No second code has repeated a film.", "lab_check": "Against the largest principal values at ten nuclei, of interstitial Zn in ZnSe, H in CaF₂, muonium in MgO and the radicals ZnH, GaO and InO, HSE06's median miss was 5%, with eight within 30%, which passes our bars of 15% and three quarters. r²SCAN's was 5%, and LAK's 6%. But the only Ga and In among them, in GaO and InO, were 46 and 68% too small in HSE06, 30 and 44% in r²SCAN, and 10 and 12% in LAK. We found no measured coupling of a vacancy, or in a film.", "series": "Hyperfine couplings: single H atoms in oxygen vacancies in amorphous InGaZnO₄ of low density (5.24 g/cm³)", "cell": {"name": "cell 7, site 77", "atoms_with_no_defect": "In24 Ga24 Zn24 O96", "side_Å": 13.43, "film's_density_g/cm³": 5.24}, "charge": "0", "hydrogen_is": "H on metal", "metals_about_the_vacant_site_in_the_perfect_film": "InGaZn", "atoms_within_4_Å_of_the_defect_or_described_below,_by_their_numbers_in_this_cell,_xyz_in_Å": "the vacant site: 1.17 0.23 -0.09; H 167: 0.00 0.00 0.00; In 6: 0.88 1.65 -0.40; Zn 57: 0.04 -1.27 -1.16; Ga 36: 2.61 -0.77 -0.04; O 119: 1.78 -2.18 -1.03; O 157: -1.51 -2.17 -0.53; O 103: 2.32 -1.78 1.44; O 147: -2.46 0.88 0.96; O 83: -0.19 -0.40 -2.84; O 126: -0.71 2.36 -1.64; O 146: 2.09 2.27 -2.07; O 118: 0.40 2.83 1.21; O 97: 4.16 -0.11 -0.76; In 2: -3.01 -0.79 -0.20; Zn 63: 0.25 1.50 -3.13; O 94: 0.51 0.25 3.37; Zn 55: 4.04 1.83 -1.35; O 132: 3.21 0.99 2.81; In 17: -1.78 2.74 1.65; O 72: 3.97 2.64 0.47; Zn 60: 0.63 2.14 3.08; In 18: 2.41 -0.84 3.28; Zn 71: 1.66 -3.45 0.61; Zn 65: -1.56 -2.64 2.24; O 108: -3.14 -1.52 1.84; Ga 39: -1.81 -1.03 -3.40; O 100: -3.26 -0.45 -2.27; In 3: 2.46 4.33 -2.44; Ga 30: 5.16 -1.26 -1.79", "about_this_form": ["A wider search in r²SCAN has since found a lower form at this site and charge."], "electrons": "one more than O²⁻, OH⁻, H⁻ and H₂ need", "spin's_spread": {"r²SCAN": 0.049, "LAK": 0.049, "HSE06": 0.045}, "atom_with_the_most_spin_in_its_sphere": {"r²SCAN": "Ga 36", "LAK": "Ga 36", "HSE06": "Ga 36"}, "nuclei,_which_are_any_H_and_the_atoms_with_the_most_spin_or_contact_density": [{"nucleus": "¹H of atom 167", "neighbours_(and_how_many_O_each_metal_has)": "Zn at 1.72 Å (3 O), In at 1.91 Å (3 O); nearest O at 2.70 and 2.79 Å", "spin_in_s,_p_and_d": {"r²SCAN": "0.089 0.000 0.000", "LAK": "0.085 0.000 0.000", "HSE06": "0.086 0.000 0.000"}, "isotropic_coupling_MHz": {"r²SCAN": 352, "LAK": 334, "HSE06": 335}, "principal_values_MHz": {"r²SCAN": [350, 352, 355], "LAK": [331, 334, 337], "HSE06": [332, 334, 338]}}, {"nucleus": "⁶⁹Ga of atom 36", "neighbours": "O at 1.82, 1.83 and 1.92 Å; nearest metal Zn at 2.85 Å", "from_the_defect_Å": 1.75, "in_the_perfect_film": "O at 1.83, 1.83, 1.84 and 1.92 Å; nearest metal Zn at 2.71 Å", "moved_from_there_Å": 0.14, "spin_in_s,_p_and_d": {"r²SCAN": "0.072 0.078 0.013", "LAK": "0.075 0.082 0.012", "HSE06": "0.073 0.081 0.015"}, "isotropic_coupling_MHz": {"r²SCAN": 1392, "LAK": 1458, "HSE06": 1392}, "principal_values_MHz": {"r²SCAN": [1339, 1344, 1495], "LAK": [1399, 1403, 1574], "HSE06": [1337, 1341, 1499]}}, {"nucleus": "¹¹⁵In of atom 6", "neighbours": "O at 2.05, 2.14 and 2.16 Å; H at 1.91 Å; nearest metal Zn at 2.81 Å", "from_the_defect_Å": 1.48, "in_the_perfect_film": "O at 2.02, 2.05, 2.09 and 2.09 Å; nearest metal Zn at 2.84 Å", "moved_from_there_Å": 0.58, "spin_in_s,_p_and_d": {"r²SCAN": "0.023 0.034 0.016", "LAK": "0.021 0.037 0.015", "HSE06": "0.029 0.038 0.016"}, "isotropic_coupling_MHz": {"r²SCAN": 737, "LAK": 667, "HSE06": 813}, "principal_values_MHz": {"r²SCAN": [678, 693, 841], "LAK": [603, 619, 779], "HSE06": [749, 763, 928]}}, {"nucleus": "¹⁷O of atom 97", "neighbours_(and_how_many_O_each_metal_has)": "Ga at 1.83 Å (3 O), Ga at 1.84 Å (4 O), Zn at 2.03 Å (4 O)", "from_the_defect_Å": 3.08, "in_the_perfect_film": "Ga at 1.84 Å (4 O), Ga at 1.84 Å (4 O), Zn at 2.02 Å (4 O)", "moved_from_there_Å": 0.07, "spin_in_s,_p_and_d": {"r²SCAN": "0.009 0.052 0.000", "LAK": "0.009 0.057 0.000", "HSE06": "0.009 0.050 0.000"}, "isotropic_coupling_MHz": {"r²SCAN": -80, "LAK": -82, "HSE06": -80}, "principal_values_MHz": {"r²SCAN": [-69, -70, -101], "LAK": [-71, -71, -103], "HSE06": [-69, -70, -101]}}, {"nucleus": "¹⁷O of atom 146", "neighbours_(and_how_many_O_each_metal_has)": "Zn at 2.12 Å (4 O), In at 2.12 Å (5 O), In at 2.16 Å (3 O), Zn at 2.27 Å (4 O)", "from_the_defect_Å": 2.98, "in_the_perfect_film": "In at 2.09 Å (4 O), In at 2.09 Å (5 O), Zn at 2.14 Å (4 O), Zn at 2.28 Å (4 O)", "moved_from_there_Å": 0.16, "spin_in_s,_p_and_d": {"r²SCAN": "0.006 0.037 0.000", "LAK": "0.006 0.039 0.000", "HSE06": "0.007 0.037 0.000"}, "isotropic_coupling_MHz": {"r²SCAN": -55.3, "LAK": -53.4, "HSE06": -57.8}, "principal_values_MHz": {"r²SCAN": [-47.7, -48.2, -69.9], "LAK": [-46.4, -46.7, -67.3], "HSE06": [-49.7, -50.3, -73.3]}}, {"nucleus": "¹¹⁵In of atom 3", "neighbours": "O at 2.11, 2.11, 2.12, 2.24 and 2.39 Å; nearest metal Ga at 2.87 Å", "from_the_defect_Å": 4.89, "in_the_perfect_film": "O at 2.09, 2.09, 2.16, 2.20 and 2.35 Å; nearest metal Ga at 2.84 Å", "moved_from_there_Å": 0.11, "spin_in_s,_p_and_d": {"r²SCAN": "0.007 0.003 0.000", "LAK": "0.006 0.003 0.000", "HSE06": "0.007 0.003 0.000"}, "isotropic_coupling_MHz": {"r²SCAN": 214, "LAK": 168, "HSE06": 183}, "principal_values_MHz": {"r²SCAN": [211, 211, 220], "LAK": [164, 165, 174], "HSE06": [179, 180, 190]}}, {"nucleus": "⁶⁹Ga of atom 30", "neighbours": "O at 1.82, 1.84, 1.84 and 1.87 Å; nearest metal Ga at 3.08 Å", "from_the_defect_Å": 4.58, "in_the_perfect_film": "O at 1.83, 1.84, 1.84 and 1.87 Å; nearest metal Ga at 3.08 Å", "moved_from_there_Å": 0.03, "spin_in_s,_p_and_d": {"r²SCAN": "0.004 0.004 0.001", "LAK": "0.004 0.005 0.001", "HSE06": "0.004 0.005 0.001"}, "isotropic_coupling_MHz": {"r²SCAN": 84.4, "LAK": 77.6, "HSE06": 74.6}, "principal_values_MHz": {"r²SCAN": [80.6, 81.1, 91.5], "LAK": [73.6, 74.0, 85.1], "HSE06": [70.9, 71.3, 81.6]}}], "ESR_pattern's_standard_deviation_mT": {"whole": {"r²SCAN": 97.2, "LAK": 92.3, "HSE06": 102.7}, "without_the_nucleus_that_adds_most": {"r²SCAN": 60.6, "LAK": 61.4, "HSE06": 59.3}}, "run_times": ["r²SCAN single point with spin, and hyperfine couplings, in VASP (168 atoms): 2,822 s on 16 vCPUs (AMD EPYC).", "LAK single point with spin, and hyperfine couplings, in VASP (168 atoms): 3,225 s on 16 vCPUs (AMD EPYC).", "HSE06 single point with spin, and hyperfine couplings, in VASP (168 atoms): 2,624 s on 32 vCPUs (AMD EPYC)."]}